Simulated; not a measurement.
{"formula": "Fr2K4Fe2O5", "space_group": "C2/m", "property": "orbital make-up of the electronic states", "method": {"name": "r²SCAN+U (U = 2.5 eV on Fe), with Löwdin's projections of the states", "program": "our DFT code", "known_error": "In our tests on eleven compounds of Cr to Ni, VASP's U, which acts on other orbitals than our DFT code's, gave the d states 1 to 9 points more of the valence edge, in one made the lowest empty state another band's, and moved the d states' centre up by up to 0.4 eV and the anion's p down by up to 0.6 in the five where those were compared, while another choice of orbitals often changes a share by 10 to 60% of itself."}, "notes": ["Our DFT code projects the states on free atoms' orbitals, made orthogonal by Löwdin's method, and our own script averages over energy, so counts and shares are approximate.", "A shell's centre is the mean energy of the middle 80% of its filled states, over all its element's atoms, and its marks are the means around their 10% and 90% points. Its count includes its share of the bonds, so a formally empty shell has one too.", "What a shell has below the lowest energy that is counted, as in the 2s bands of N, O and F, is left out, so its count can be short.", "Energies are from the valence-band top, and states are counted down to −12 eV, or −17 for K 3p. A shell may have gaps between its marks, so its centre is a mean and needn't be a level. Weight in a distant band can pull a mark far out, and the centre too.", "The U lowers the filled states of the shell that it acts on and raises the empty ones, so these figures depend on its size.", "The shares of the highest filled and the lowest empty state are means over any states that are degenerate with them. Those within 0.3 eV can differ, since a flatter band nearby can outweigh that state.", "The values leave out spin–orbit coupling.", "The remaining notes are on the crystal's structure and ground state.", "Nearly all the compounds of Fr from which the hull is built are copies of like elements' compounds, so a missing competing phase is likelier than usual.", "In our tests on oxides, the gap in r²SCAN with a U missed measured ones by 0.5 eV on average, and was about as often too wide as too narrow.", "r²SCAN+U can choose the wrong magnetic order, or give one to a crystal that really has none."], "caution": "Some of these results are doubtful; see the notes after them.", "structure": {"cell": {"a": 7.106, "b": 11.266, "c": 7.027, "beta": 91.36}, "sites": [["Fr", "4i", 0.3251, 0, 0.7017], ["K", "4g", 0, 0.2391, 0], ["K", "4h", 0, 0.2222, 0.5], ["Fe", "4i", 0.195, 0, 0.1922], ["O", "2a", 0, 0, 0], ["O", "8j", 0.2161, 0.3514, 0.7315]], "relaxed_in": "r²SCAN+U (U = 2.5 eV on Fe)", "starting_structure": "a guess, made by putting other elements into another crystal's structure, with its cell estimated from like compounds, by learned potentials and a fit to DFT's volumes"}, "values": {"filled_shells": {"K 3p": {"electrons_per_atom": 5.9, "centre_eV": -13.45, "lower_mark_eV": -13.6, "upper_mark_eV": -13.3}, "Fe 3d": {"electrons_per_atom": 6.1, "centre_eV": -3.1, "lower_mark_eV": -5.0, "upper_mark_eV": -0.2}, "O 2p": {"electrons_per_atom": 5.3, "centre_eV": -1.84, "lower_mark_eV": -3.9, "upper_mark_eV": -0.5}}, "shares_within_0.3_eV_of_the_valence_band_top_percent": {"O 2p": 46, "Fe 3d": 42, "the rest": 13}, "shares_within_0.3_eV_of_the_conduction_band_bottom_percent": {"Fe 3d": 14, "O 2p": 5, "the rest": 82}, "shares_of_the_highest_filled_state_percent": {"Fe 3d": 65, "O 2p": 14, "the rest": 21}, "shares_of_the_lowest_empty_state_percent": {"Fe 3d": 15, "O 2p": 2, "the rest": 83}}, "ground_state": {"method": "r²SCAN+U", "program": "our DFT code", "energy_above_hull_meV_per_atom": 0, "magnetic_order": "antiferromagnetic"}, "notes_on_the_results": {"notes": ["The highest energy at which K 3p holds most of the states is −13.17 eV, and the next band begins 4.65 eV above that.", "The rest of the states lies in shells that aren't named, such as most elements' outer s, or in no orbital, as between the atoms. At the conduction-band bottom it is so large that the named shells are a poor description. Most metals' empty p shells aren't projected on, so their neighbours' counts and shares take in part of that weight.", "The remaining notes are on the crystal's structure and ground state.", "The lowest calculated mixture of competing phases rests on the fitted energy of Fe, with which that metal's compounds are usually off by 0.1 eV for each of its atoms, and seldom by over 0.3. Alloys and other metal-rich compounds of Fe are left out in r²SCAN+U, and one of them might lower the mixture.", "The electrons with a U may settle in several states, and this is the lowest that a search found in this cell."]}, "run_times": {"this_property": ["Our DFT code, r²SCAN+U single point with density of states (13 atoms, 4×4×4 k-mesh, 648-point k-mesh for the density of states, spin-polarised): 3.8 min on 16 vCPUs (Intel Xeon)."]}}